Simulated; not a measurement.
{"formula": "RbPd2S3", "space_group": "R-3m", "property": "relaxed structure and formation energy", "method": {"name": "r²SCAN", "program": "dft", "known_error": "On compounds other than oxides and halides in our tests, it missed measured formation enthalpies by 0.06 eV per atom and volumes by 1.6% on average. Its competing phases and elements may have used any of our builds. Put on one zero, their energies agreed within 0.13 meV per atom in nine of ten, but about one magnetic run in fifty ended in another state."}, "notes": ["A learned potential took the relaxation's first steps, and DFT finished it. No distortion of lower symmetry was looked for, except any that an order of spins or orbitals brings, so the crystal may be unstable against one.", "The hull is built from a list of measured and predicted phases of these elements, in the same method. Most of those were relaxed by a learned potential and then loosely by DFT, which in a few left the potential's cell as it was.", "In our tests the cohesive energies of 22 transition metals missed by 0.4 eV per atom on average, and a compound carries its elements' errors in proportion.", "A label such as Pd1 counts that element's sites, in the structure's order.", "Our list of phases has no other structure of this formula, so none was compared.", "The gap in r²SCAN is typically 20 to 30% too narrow, by our tests."], "structure": {"cell": {"a": 7.005, "c": 20.395}, "sites": [["Rb", "6c", 0, 0, 0.1942], ["Pd", "3a", 0, 0, 0], ["Pd", "9e", 0.5, 0, 0], ["S", "18h", 0.1633, 0.8367, 0.6068]], "relaxed_in": "r²SCAN", "before_relaxation": {"source": "a calculated one from the Alexandria database", "space_group": "R-3m", "cell": {"a": 7.125, "c": 20.347}, "sites": [["Rb", "6c", 0, 0, 0.193], ["Pd", "3a", 0, 0, 0], ["Pd", "9e", 0.5, 0, 0], ["S", "18h", 0.1628, 0.8372, 0.6081]]}}, "values": {"formation_energy_eV_per_atom": -0.735, "energy_above_hull_meV_per_atom": 0, "cohesive_energy_eV_per_atom": 3.7, "band_gap_eV": 1.19, "gap_is_direct": false, "least_direct_gap_eV": 1.22, "density_g_per_cm3": 4.54, "volume_Å3_per_atom": 24.07, "magnetic_order": "none", "dimensions_of_bonding": 3, "is_polar": false, "nearest_neighbours_Å": {"Pd–S": 2.35, "Rb–S": 3.43}, "neighbours": {"Rb": "9 S (3 at 3.43 and 6 at 3.86 Å) and 3 Pd at 3.48 Å [3 more S at 4.52 Å]", "Pd1": "6 S at 2.40 Å [PdS₆ octahedron, angles 84 to 96°]", "Pd2": "4 S at 2.35 Å [PdS₄ square, angles 86 to 94°]", "S": "3 Pd (2 at 2.35 and 1 at 2.40 Å) and 3 Rb (1 at 3.43 and 2 at 3.86 Å)"}, "shortest_distances_of_other_pairs_Å": {"Pd–Pd": 3.5}, "lowest_mixture_of_other_formulas": [{"formula": "Rb2Pd3S4", "space_group": "Fmmm", "share_of_atoms": 0.75, "formation_energy_eV_per_atom": -0.862, "structure_is_from": "the Materials Project"}, {"formula": "PdS2", "space_group": "Pbca", "share_of_atoms": 0.25, "formation_energy_eV_per_atom": -0.344, "structure_is_from": "the Materials Project"}], "energy_above_that_mixture_meV_per_atom": -2}, "notes_on_the_results": {"notes": ["Through its 6 S, Pd1 shares edges with 6 Pd. Through its 4 S, Pd2 shares edges with 2 Pd, and corners with 4 Pd (Pd–S–Pd 97°). That count leaves out Rb.", "The formation energy is relative to bcc Rb, fcc Pd (ferromagnetic in r²SCAN, unlike the real metal; the moments lower that metal by about 10 meV per Pd atom) and orthorhombic S₈.", "The relaxed crystal is itself among the listed phases, one from Alexandria.", "No moments survive from a start with parallel spins.", "The band gap is indirect, from a point near k = (0.24, 0.24, 1.5) to the zone-boundary point k = (0, 0.5, 1). The least direct gap lies at the zone-boundary point k = (0, 0.5, 1). Here k is in the reciprocal axes of the conventional cell."]}, "run_times": {"relaxation_and_ground_state": ["The learned potential PET-MAD, first guess at the structure, which DFT may not use (12 atoms): 14 s on 4 vCPUs (AMD EPYC).", "r²SCAN single point, 2 runs (12 atoms): 22 s (50 k-points, spin-polarised) and 22 s (162 k-points) on 4 vCPUs (Intel Xeon).", "r²SCAN relaxation (12 atoms, 50 k-points, 4 steps): 18 s on 4 vCPUs (Intel Xeon).", "r²SCAN single point with band energies, 2 runs (12 atoms, 50 k-points): 25 s (bands at 30 k-points) and 34 s (bands at 34 k-points) on 4 vCPUs (Intel Xeon).", "Together these used 9.0 vCPU-minutes."]}}